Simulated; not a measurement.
{"formula": "Ga2Te5", "space_group": "I4/m", "property": "point defect", "of": {"defect": "Te vacancy", "site": ["Te", "2a", 0, 0, 0]}, "method": {"name": "HSE06 supercell at one k-point, with the atoms held where r²SCAN+rVV10 left them after a search in PBEsol, and corrected for its size", "program": "VASP 6.6.1, with our DFT code for the band gap and the permittivities, and pydefect 0.10.1 for the correction", "known_error": "Seven anion vacancies' levels were 0.5 eV from measured ones on average."}, "notes": ["Charges from +2 to −2 were calculated, in a supercell of 56 atoms whose images lie 13.2 Å apart. There, at one mean-value k-point, away from Γ, VASP relaxed 17 defect structures with PBEsol, and then, with r²SCAN+rVV10, the best at each charge that the defect held. A relaxation stops, often at its first step in the second functional, once it is predicted to gain under 4 meV more in the first or 8 meV in the second, and that gain is counted. One that runs out of steps may have up to 50 meV left. The size correction (after Kumagai and Oba) uses a static permittivity of 13 to 27 by axis. Of two sites it is on the one that is lowest at a charge of 0, by 0.55 eV in PBEsol. Its other charges were started only there, and on another site its levels may differ.", "Only the nearest neighbours are listed, so longer bonds may be left out.", "The remaining notes are on the crystal's structure and ground state.", "Without spin–orbit coupling, a narrow gap in r²SCAN+rVV10 of a compound of Sb, Te, Hg or Tl can be too wide as well as too narrow."], "caution": "Some of these results are doubtful; see the notes after them.", "structure": {"cell": {"a": 8.004, "c": 6.862}, "sites": [["Ga", "4d", 0, 0.5, 0.25], ["Te", "2a", 0, 0, 0], ["Te", "8h", 0.1855, 0.3303, 0]], "relaxed_in": "r²SCAN+rVV10", "starting_structure": "a calculated one from the Materials Project"}, "values": {"host_band_gap_eV": 1.51, "stable_charges": null, "transition_levels": [{"charges": "+1/0", "above_valence_band_eV": null, "below_conduction_band_eV": null}, {"charges": "0/-2", "above_valence_band_eV": null, "below_conduction_band_eV": null}]}, "ground_state": {"method": "r²SCAN+rVV10", "program": "our DFT code", "energy_above_hull_meV_per_atom": 0, "magnetic_order": "none"}, "notes_on_the_results": {"notes": ["VASP then ran HSE06 on four of the defect's structures and on the perfect cell, with the atoms held. Those are the states that were stable in r²SCAN or might become so, and the hybrid hasn't tested any other charge. The valence-band top is the perfect cell's highest level, moved by r²SCAN's step from its k-point to the true top, and the gap of 1.5 eV is HSE06's by our DFT code. These values leave out spin–orbit coupling, which narrows the ground state's gap by 0.05 eV.", "A carrier is widely spread in the hybrid. In so small a cell its exchange with itself and the size correction then make its level too deep, so that isn't settled.", "As the Fermi level rises through the gap, the defect's charge seems to go from +1 to 0, then −2. (+1/0) isn't settled, and came out 0.01 eV above the valence-band top and 1.51 eV below the conduction-band bottom. (0/−2) isn't settled: at a charge of −1, its hole might trap itself in so polar a crystal, and no distortion that would trap it was calculated. Whatever that state's energy, the charges 0 and −2 cross 0.52 eV above the valence-band top and 0.99 eV below the conduction-band bottom. The charge of 0 may not be stable at all, since the state at a charge of −1 may lie lower.", "Counting from the valence-band top, the study from r²SCAN+rVV10's energies, in the same gap, has (0/−2) unsettled at 0.42 eV. Not all of that study's levels are settled.", "At a charge of 0, one Te atom nearby moves 1.7 Å, to lie between two empty sites, and then has 2 Ga at 2.75 Å and 1 Te at 2.90 Å. At a charge of +1, with one unpaired electron and 46% of the atoms' spin on two Te, one Te atom nearby moves 1.6 Å, to lie between two empty sites, and then has 2 Ga at 2.75 Å and 1 Te at 2.90 Å. At a charge of −2, its 4 nearest Te (at first 3.03 Å away) move by under 0.05 Å on average.", "At a charge of +1 a carrier has a wide orbital, which in so small a cell gains up to 0.07 eV too much by exchange with itself, so it may be bound that much less.", "The study in r²SCAN has these doubts, which the hybrid hasn't tested. A separate search, for the crystal's doping limits, found this defect lower, with a formation energy at the valence-band top of 1.05 eV at a charge of +2 and 1.86 eV at −1, though perhaps on another site. So a stable charge or a level may be missing or wrong here.", "The remaining notes are on the crystal's structure and ground state.", "Only estimates put some other structures of this formula higher, so one may still be lower. They rest on stored DFT results in our DFT code's r²SCAN, shifted by a fit to the scale of our DFT code's r²SCAN+rVV10. Only the shift depends on structures that a learned potential relaxed."]}, "run_times": {"this_property": ["Our DFT code, r²SCAN single point, 2 runs (7 atoms): 4 s (45 k-points) and 6 s (192 k-points) on 4 vCPUs (AMD EPYC).", "Our DFT code, r²SCAN single point with band energies, 3 runs (7 atoms): from 6 s (45 k-points, bands at 30 k-points) to 7 s (108 k-points, bands at 4 k-points) on 4 vCPUs (AMD EPYC), summing to 20 s.", "Our DFT code, HSE06 single point with band energies (7 atoms, 4×4×4 k-mesh, bands at 3 k-points): 37 s on 16 vCPUs (AMD EPYC).", "Our DFT code, r²SCAN DFPT Γ-point phonons, permittivity and Born charges with their ground state (7 atoms, 96 k-points, 7×7×7 k-mesh for the density and further k-points of its own for the field's response): 48 s on 16 vCPUs (AMD EPYC).", "pydefect, finite-size charge corrections, 19 runs: 2 to 3 s each on 4 vCPUs (AMD EPYC), summing to 40 s.", "Its runs, timed or not, include those on the perfect crystal, and the semilocal search for the defect's structures."]}}